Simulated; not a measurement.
{"formula": "Ba3ZnON2", "space_group": "P4/mmm", "property": "point defect", "of": {"defect": "Mn on Zn's site"}, "method": {"name": "HSE06 supercell at one k-point, with the atoms held where r²SCAN left them after a search in PBEsol, and corrected for its size", "program": "VASP 6.6.1, with our DFT code for the band gap and the permittivities, and pydefect 0.10.1 for the correction", "known_error": "Twelve levels of V to Ni in five semiconductors, none an oxide or halide, lay 0.2 eV too near the valence band on average and up to 0.75."}, "notes": ["Where Mn has a partly filled d or f shell, its levels are less sure, since its structures and spins come from semilocal functionals, and a hybrid too can misplace such a shell.", "Only the nearest neighbours are listed, so longer bonds may be left out."], "caution": "Some of these results are doubtful; see the notes after them.", "structure": {"cell": {"a": 4.107, "c": 9.167}, "sites": [["Ba", "1a", 0, 0, 0], ["Ba", "2h", 0.5, 0.5, 0.2818], ["Zn", "1b", 0, 0, 0.5], ["O", "1c", 0.5, 0.5, 0], ["N", "2g", 0, 0, 0.3011]], "relaxed_in": "r²SCAN", "starting_structure": "a calculated one from the Materials Project"}, "values": {"host_band_gap_eV": 1.29, "stable_charges": [1, 0, -1], "transition_levels": [{"charges": "+1/0", "above_valence_band_eV": 0.78, "below_conduction_band_eV": 0.51}, {"charges": "0/-1", "above_valence_band_eV": 0.89, "below_conduction_band_eV": 0.4}]}, "ground_state": {"method": "r²SCAN", "program": "our DFT code", "energy_above_hull_meV_per_atom": 9, "magnetic_order": "none"}, "notes_on_the_results": {"notes": ["Charges from +3 to −1 were calculated, in a supercell of 56 atoms whose images lie 11.6 Å apart. There, at one mean-value k-point, away from Γ, VASP relaxed about 25 defect structures with PBEsol, and then, with r²SCAN, the best at each charge that the defect held. A relaxation stops, often at its first step in the second functional, once it is predicted to gain under 4 meV more in the first or 8 meV in the second, and that gain is counted. One that runs out of steps may have up to 50 meV left. The size correction (after Kumagai and Oba) uses a static permittivity of 53 to 56 by axis.", "VASP then ran HSE06 on eight of the defect's structures and on the perfect cell, with the atoms held. Those are the states that were stable in r²SCAN or might become so, with any other spin that lay lowest in PBEsol but that neither of the two could hold, and the hybrid hasn't tested any other charge. The valence-band top is the perfect cell's highest level, moved by r²SCAN's step from its k-point to the true top, and the gap of 1.3 eV is HSE06's by our DFT code.", "As the Fermi level rises through the gap, the defect's charge goes from +1 to 0, then −1. (+1/0) lies 0.78 eV above the valence-band top and 0.51 eV below the conduction-band bottom. (0/−1) lies 0.89 eV above the valence-band top and 0.40 eV below the conduction-band bottom.", "At a charge of +1, with two unpaired electrons and 78% of the atoms' spin on one Mn, it has 2 N at 1.72 Å, where Zn had 2 N at 1.82 Å. At a charge of 0, with five unpaired electrons and 95% of the atoms' spin on one Mn, it has 2 N at 1.86 Å, where Zn had 2 N at 1.82 Å. At a charge of −1, with four unpaired electrons and 96% of the atoms' spin on one Mn, it has 2 N at 1.86 Å, where Zn had 2 N at 1.82 Å.", "At a charge of +2, HSE06 leaves a force of 0.7 eV/Å, net of any in the perfect cell, on an atom of a localised state that misses being stable by 0.40 eV, so that state might gain up to some tenths of an eV by relaxing.", "Where this defect's charge is +2, an atom has left its site, or a carrier lies some way off, so the defect has no clear centre. The size correction's point charge is then put at whichever of several places, among the defect's parts, makes the correction largest. One point charge describes so extended a defect only roughly, so that energy and its levels are less sure.", "The charge 0 is stable by only 0.05 eV, which is within this method's error, so it may not be stable at all.", "Any figure here that rests on the energy at a charge of +2 may be only rough. The size correction takes the defect for one point charge, which fits at least one of its states there poorly.", "The remaining notes are on the crystal's structure and ground state.", "At its size, the gap in r²SCAN is typically 20 to 40% too narrow, by our tests, and can be under half the real one."]}, "run_times": {"this_property": ["Our DFT code, r²SCAN single point (7 atoms, 64 k-points): 7 s on 4 vCPUs (Intel Xeon).", "Our DFT code, HSE06 single point with band energies (7 atoms, 147 k-points, bands at 2 k-points): 57 s on 16 vCPUs (Intel Xeon).", "Our DFT code, r²SCAN single point with band energies (7 atoms, 128 k-points, bands at 4 k-points): 9 s on 4 vCPUs (Intel Xeon).", "Our DFT code, r²SCAN DFPT Γ-point phonons, permittivity and Born charges with their ground state (7 atoms, 256 k-points, further k-points of its own for the field's response): 50 s on 16 vCPUs (AMD EPYC).", "Our DFT code, r²SCAN DFPT Γ-point phonons with their ground state (7 atoms, 968 k-points): 51 s on 16 vCPUs (AMD EPYC).", "pydefect, finite-size charge corrections, 35 runs: 2 to 3 s each on 4 vCPUs, summing to 83 s.", "Its runs, timed or not, include those on the perfect crystal, and the semilocal search for the defect's structures."]}}